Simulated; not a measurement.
{"material": "amorphous Ta₈₇Al₁₃ oxide", "family": "amorphous high-κ oxides", "design": {"base": "Ta", "second": "Al", "second_percent": 13, "third": null, "third_percent": 0, "fourth": null, "fourth_percent": 0, "nitrogen": 0}, "nominal_atomic_percent": {"Al": 3.86, "O": 70.33, "Ta": 25.82}, "method": "One cell of this glass, which learned potentials quenched from the melt and DFT then relaxed. One cell's values scatter about the glass's. Springs kept the hot anions from pairing. So fast a quench leaves more disorder than a real glass has, and the composition may really crystallise or unmix. VASP then calculated the cells in r²SCAN+rVV10 at one k-point, without spin. A cell counts as relaxed if no force is over 0.15 eV/Å. A learned potential proposes how the ions follow a strain or a field, and directions in which it slides are pinned. That can leave one cell's modulus a fifth too high. The moduli are Voigt's averages, an upper bound. Neighbours are counted within 1.32 times the cation's usual distance to its three nearest anions, and their means are over the cations. The mean bond length averages each kind of bond's median. The formation energy is from the elements' crystals and molecules, whose runs had their own cutoff and k-meshes, with no correction. The electrons' responses are plain r²SCAN's. The spectrum is of independent electrons on a finer mesh, with the empty bands raised by HSE06's shift. Tauc's line is fitted where α is 30,000 to 200,000 per cm, and no gap is given where it ends well below the cells' lowest transitions. The index is at 633 nm, from ε∞ in a finite field, with that spectrum's dispersion.", "check_against_measurements": {"summary": "Against measurements on dense films and bulk glasses of oxides and oxynitrides, this method's mean error, and its root-mean-square error in a change, were: density 1% low and 5% (45 cases); Young's modulus 18% low and 21% (29 cases); index 1% high and 3% (34 cases); dielectric constant κ 3% low and 37% (76 cases); Tauc gap 13% low and 23% (31 cases, and 1 with no value). Over amorphous materials of all sorts, they were 1% high and 2% for 50 bond lengths, and 1% high and 13% for 53 coordination numbers. No formation energy or thermal conductivity was compared.", "properties": {"density": {"bar": "met", "least_change_taken_as_resolved": "12%"}, "Young's modulus": {"bar": "missed, with an error in a change of 21% (23% among films), against a bar of 11% and 64% for predicting no change", "least_change_taken_as_resolved": "26%"}, "refractive index": {"bar": "missed, with an error in a change of 4.1% among films, against a bar of 3.5% and 19% for predicting no change", "least_change_taken_as_resolved": "7%"}, "dielectric constant κ": {"bar": "missed, with an error in a change of 37% (45% among films), against a bar of 15% and 90% for predicting no change", "least_change_taken_as_resolved": "57%"}, "Tauc gap": {"bar": "missed, with an error in a change of 23%, against a bar of 9% and 39% for predicting no change", "least_change_taken_as_resolved": "26%"}, "mean bond length": {"bar": "missed, with an error in a change of 2.7% among films, against a bar of 2% and 22% for predicting no change", "least_change_taken_as_resolved": "4%"}, "mean coordination number": {"bar": "missed, with an error in a change of 13% (15% among films), against a bar of 10% and 69% for predicting no change", "least_change_taken_as_resolved": "17%"}}}, "atoms_in_the_cell": {"Al": 4, "O": 71, "Ta": 26}, "density_g_per_cm3": 6.956, "youngs_modulus_gpa": 94.678, "mean_coordination": 5.267, "mean_bond_length_angstrom": 1.927, "formation_energy_ev_per_atom": -3.037, "bulk_modulus_gpa": 64.222, "shear_modulus_gpa": 37.741, "failures": [], "structure_from_the_learned_potential": {"cubic_cell_side_angstrom": 11.263, "positions_angstrom": {"Al": [[1.427, 0.437, 6.981], [9.257, 11.094, 2.372], [10.526, 7.262, 6.088], [5.105, 8.519, 0.282]], "O": [[1.338, 9.054, 10.643], [4.525, 0.471, 1.504], [5.091, 6.773, 0.165], [0.169, 3.311, 9.37], [2.633, 7.753, 8.436], [0.375, 6.299, 10.17], [6.486, 5.676, 5.537], [5.253, 6.484, 8.249], [0.364, 11.202, 5.652], [4.817, 7.936, 3.913], [4.636, 9.383, 7.244], [11.258, 1.306, 7.695], [2.536, 6.836, 0.983], [5.124, 2.812, 5.923], [8.284, 3.191, 10.762], [1.704, 10.708, 1.361], [3.257, 5.247, 9.544], [2.848, 2.061, 0.815], [9.94, 3.91, 5.868], [3.375, 2.058, 3.808], [10.5, 4.664, 0.663], [3.827, 4.676, 4.327], [6.192, 9.089, 1.509], [1.458, 0.773, 10.207], [10.536, 8.601, 4.92], [6.854, 0.773, 5.448], [4.223, 4.113, 1.63], [7.543, 3.189, 5.074], [0.017, 7.998, 7.449], [9.338, 9.938, 1.037], [5.447, 8.801, 9.828], [7.094, 10.768, 9.147], [3.539, 4.446, 6.872], [10.781, 10.725, 3.103], [0.216, 6.084, 5.256], [2.398, 9.692, 5.269], [7.554, 7.879, 3.666], [5.993, 5.84, 2.855], [7.584, 5.835, 9.62], [1.522, 8.702, 3.036], [9.068, 6.445, 6.642], [9.731, 0.1, 9.523], [1.599, 10.32, 8.039], [9.401, 1.194, 4.734], [7.574, 8.396, 7.878], [7.968, 8.478, 10.368], [1.955, 4.558, 0.15], [10.314, 3.399, 2.992], [10.27, 8.811, 9.691], [0.765, 5.332, 2.824], [5.371, 0.656, 7.448], [8.469, 1.677, 7.339], [9.267, 10.283, 7.065], [10.524, 1.892, 0.299], [4.041, 11.193, 9.914], [8.643, 7.016, 1.243], [1.484, 5.498, 7.774], [1.389, 3.491, 5.052], [7.475, 4.088, 7.586], [8.676, 1.494, 2.177], [5.477, 4.299, 10.64], [6.074, 2.17, 2.886], [6.212, 2.449, 8.83], [3.85, 7.045, 5.952], [11.238, 7.659, 1.088], [2.67, 1.569, 6.588], [5.227, 10.197, 4.558], [8.931, 5.529, 4.106], [7.989, 4.358, 1.846], [3.648, 9.33, 0.714], [7.741, 10.721, 3.289]], "Ta": [[4.074, 9.025, 5.479], [2.99, 0.275, 0.308], [7.863, 6.05, 2.685], [11.097, 1.462, 9.843], [7.044, 3.933, 9.659], [1.237, 4.857, 9.482], [5.019, 6.025, 4.484], [9.566, 8.341, 0.233], [5.249, 10.559, 8.663], [8.3, 4.893, 6.039], [3.989, 5.251, 0.159], [3.236, 3.029, 5.552], [3.42, 6.114, 7.692], [0.511, 9.761, 4.296], [0.706, 5.771, 1.067], [11.186, 4.442, 4.467], [1.07, 8.72, 8.774], [9.437, 3.177, 1.338], [6.462, 9.301, 3.302], [6.671, 7.396, 9.115], [1.89, 8.719, 1.162], [8.735, 9.856, 8.862], [6.542, 2.149, 6.928], [7.56, 1.653, 4.002], [4.276, 2.249, 2.226], [9.806, 0.746, 6.487]]}}, "structure_relaxed_by_dft": {"cubic_cell_side_angstrom": 11.24, "positions_angstrom": {"Al": [[1.429, 0.425, 6.963], [9.237, 11.065, 2.35], [10.492, 7.257, 6.068], [5.096, 8.507, 0.279]], "O": [[1.326, 9.073, 10.632], [4.533, 0.474, 1.501], [5.091, 6.768, 0.157], [0.141, 3.323, 9.352], [2.635, 7.737, 8.443], [0.377, 6.334, 10.149], [6.466, 5.654, 5.522], [5.244, 6.466, 8.22], [0.348, 11.18, 5.645], [4.817, 7.928, 3.897], [4.641, 9.353, 7.22], [0.019, 1.311, 7.681], [2.544, 6.826, 0.972], [5.127, 2.815, 5.903], [8.278, 3.178, 10.748], [1.699, 10.694, 1.385], [3.237, 5.239, 9.513], [2.857, 2.07, 0.804], [9.927, 3.874, 5.892], [3.364, 2.017, 3.806], [10.472, 4.683, 0.679], [3.804, 4.644, 4.295], [6.188, 9.064, 1.503], [1.467, 0.767, 10.191], [10.487, 8.583, 4.892], [6.861, 0.758, 5.438], [4.2, 4.126, 1.64], [7.544, 3.184, 5.059], [0.022, 7.999, 7.411], [9.322, 9.905, 1.021], [5.438, 8.784, 9.805], [7.092, 10.759, 9.148], [3.513, 4.434, 6.849], [10.766, 10.708, 3.079], [0.207, 6.07, 5.253], [2.376, 9.706, 5.266], [7.546, 7.853, 3.673], [5.958, 5.836, 2.831], [7.57, 5.813, 9.614], [1.548, 8.662, 3.063], [9.049, 6.434, 6.642], [9.728, 0.095, 9.501], [1.589, 10.298, 8.034], [9.397, 1.2, 4.713], [7.559, 8.39, 7.849], [7.948, 8.451, 10.345], [1.943, 4.548, 0.148], [10.288, 3.392, 2.993], [10.246, 8.772, 9.659], [0.792, 5.306, 2.834], [5.377, 0.647, 7.42], [8.459, 1.693, 7.352], [9.239, 10.274, 7.04], [10.52, 1.893, 0.305], [4.043, 11.183, 9.886], [8.625, 6.98, 1.25], [1.465, 5.507, 7.745], [1.376, 3.461, 5.057], [7.438, 4.083, 7.579], [8.653, 1.484, 2.159], [5.442, 4.29, 10.617], [6.069, 2.19, 2.877], [6.179, 2.436, 8.819], [3.823, 7.03, 5.923], [11.229, 7.66, 1.121], [2.683, 1.543, 6.575], [5.217, 10.193, 4.54], [8.932, 5.501, 4.108], [7.96, 4.328, 1.863], [3.642, 9.327, 0.698], [7.739, 10.7, 3.282]], "Ta": [[4.056, 9.016, 5.458], [2.998, 0.273, 0.301], [7.832, 6.029, 2.698], [11.082, 1.466, 9.812], [7.016, 3.917, 9.648], [1.218, 4.865, 9.457], [4.992, 6.007, 4.477], [9.55, 8.296, 0.232], [5.252, 10.532, 8.639], [8.287, 4.871, 6.031], [3.96, 5.255, 0.163], [3.237, 3.005, 5.53], [3.406, 6.104, 7.67], [0.505, 9.74, 4.289], [0.717, 5.772, 1.085], [11.153, 4.422, 4.469], [1.055, 8.697, 8.768], [9.417, 3.169, 1.323], [6.447, 9.279, 3.3], [6.66, 7.375, 9.094], [1.878, 8.729, 1.179], [8.718, 9.827, 8.838], [6.546, 2.144, 6.912], [7.557, 1.645, 3.981], [4.272, 2.254, 2.226], [9.793, 0.762, 6.474]]}}, "run_times": ["melt and quench on the learned potential PET-MAD-S 1.6 (with VASP's single points, to correct its pressure), 6 runs (101 atoms): 6,665 to 11,068 s each on 4 vCPUs (AMD EPYC).", "r²SCAN+rVV10 relaxation in VASP, 6 runs (101 atoms): 351 to 1,124 s each on 16 vCPUs (AMD EPYC, Intel Xeon).", "r²SCAN response to a field in VASP, 4 runs (101 atoms): 951 to 2,588 s each on 16 vCPUs (AMD EPYC, Intel Xeon).", "r²SCAN+rVV10 force constants in VASP, 4 runs (101 atoms): 504 to 689 s each on 16 vCPUs (AMD EPYC, Intel Xeon).", "r²SCAN+rVV10 elastic constants in VASP, 6 runs (101 atoms): 772 to 2,433 s each on 16 vCPUs (AMD EPYC, Intel Xeon).", "HSE06 levels in VASP, 4 runs (101 atoms): 298 to 410 s each on 16 vCPUs (AMD EPYC).", "r²SCAN optical spectrum in VASP, 4 runs (101 atoms): 639 to 855 s each on 16 vCPUs (AMD EPYC, Intel Xeon)."]}